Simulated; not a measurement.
{"formula": "NaTiO(PO4)", "space_group": "P2_1/c", "property": "orbital make-up of the electronic states", "method": {"name": "r²SCAN, with Löwdin's projections of the states", "program": "our DFT code", "known_error": "In our tests on 61 crystals, our DFT code and VASP agreed within 0.05 eV on a centre and 1 point on a share nine times in ten, but another choice of orbitals often changes a share by 10 to 60% of itself, and typically moves a centre by 0.1 eV, or by 0.3 for an early metal's d and 0.7 for a metal's p."}, "notes": ["Our DFT code projects the states on free atoms' orbitals, made orthogonal by Löwdin's method, and our own script averages over energy, so counts and shares are approximate.", "A shell's centre is the mean energy of the middle 80% of its filled states, over all its element's atoms, and its marks are the means around their 10% and 90% points. Its count includes its share of the bonds, so a formally empty shell has one too.", "What a shell has below the lowest energy that is counted, as in the 2s bands of N, O and F, is left out, so its count can be short.", "Energies are from the valence-band top, and states are counted down to −12 eV. A shell may have gaps between its marks, so its centre is a mean and needn't be a level. Weight in a distant band can pull a mark far out, and the centre too.", "The shares of the highest filled and the lowest empty state are means over any states that are degenerate with them. Those within 0.3 eV can differ, since a flatter band nearby can outweigh that state.", "The rest of the states lies in shells that aren't named, such as most elements' outer s, or in no orbital, as between the atoms. Most metals' empty p shells aren't projected on, so their neighbours' counts and shares take in part of that weight.", "The remaining notes are on the crystal's structure and ground state.", "In a wide-gap oxide of Ti, V, Nb, Ta, Mo or W, the gap in r²SCAN is typically 0 to 15% below the measured edge of absorption, by our tests."], "caution": "The crystal's structure or ground state is in some doubt; see the notes after the results.", "structure": {"cell": {"a": 6.609, "b": 8.505, "c": 7.084, "beta": 115.03}, "sites": [["Na", "4e", 0.249, 0.0799, 0.231], ["Ti", "4e", 0.2518, 0.7433, 0.9851], ["P", "4e", 0.2496, 0.0701, 0.7493], ["O", "4e", 0.0647, 0.1776, 0.5969], ["O", "4e", 0.1582, 0.534, 0.3746], ["O", "4e", 0.2513, 0.681, 0.7509], ["O", "4e", 0.3456, 0.532, 0.1265], ["O", "4e", 0.4297, 0.1811, 0.8998]], "relaxed_in": "r²SCAN", "starting_structure": "a calculated one from the Materials Project"}, "values": {"filled_shells": {"Ti 3d": {"electrons_per_atom": 1.9, "centre_eV": -2.82, "lower_mark_eV": -5.8, "upper_mark_eV": -0.7}, "P 3p": {"electrons_per_atom": 1.0, "centre_eV": -5.04, "lower_mark_eV": -5.7, "upper_mark_eV": -2.5}, "O 2p": {"electrons_per_atom": 5.0, "centre_eV": -2.38, "lower_mark_eV": -5.7, "upper_mark_eV": -0.3}}, "shares_within_0.3_eV_of_the_valence_band_top_percent": {"O 2p": 95, "Ti 3d": 3, "the rest": 2}, "shares_within_0.3_eV_of_the_conduction_band_bottom_percent": {"Ti 3d": 87, "O 2p": 9, "P 3p": 2, "the rest": 3}, "shares_of_the_highest_filled_state_percent": {"O 2p": 96, "Ti 3d": 2, "the rest": 1}, "shares_of_the_lowest_empty_state_percent": {"Ti 3d": 89, "O 2p": 6, "P 3p": 3, "the rest": 3}}, "ground_state": {"method": "r²SCAN", "program": "our DFT code", "energy_above_hull_meV_per_atom": 0, "magnetic_order": "none"}, "notes_on_the_results": {"notes": ["The remaining notes are on the crystal's structure and ground state.", "Learned potentials relaxed some other structures of this formula and put them higher, and DFT didn't calculate them, so one may still be lower."]}, "run_times": {"this_property": ["Our DFT code, r²SCAN single point with density of states (32 atoms, 60 k-points, 630-point k-mesh for the density of states): 61 s on 16 vCPUs (AMD EPYC)."]}}